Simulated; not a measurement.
{"formula": "Ba6Au3Bi", "space_group": "P2_1/m", "property": "relaxed structure and formation energy", "method": {"name": "r²SCAN", "program": "dft", "known_error": "On alloys and other crystals with few anions or none in our tests, it missed measured formation enthalpies by 0.05 eV per atom and volumes by 1.5% on average. Its competing phases and elements may have used any of our builds. Put on one zero, their energies agreed within 0.13 meV per atom in nine of ten, but about one magnetic run in fifty ended in another state."}, "notes": ["A learned potential took the relaxation's first steps, and DFT finished it. No distortion of lower symmetry was looked for, except any that an order of spins or orbitals brings, so the crystal may be unstable against one.", "The values with spin–orbit coupling rest on a further run, with no atom moved. All the others leave it out.", "The hull is built from a list of measured and predicted phases of these elements, in the same method. Most of those were relaxed by a learned potential and then loosely by DFT, which in a few left the potential's cell as it was.", "In our tests the cohesive energies of 22 transition metals missed by 0.4 eV per atom on average, and a compound carries its elements' errors in proportion.", "Without spin–orbit coupling, which lowers free atoms of Tl, Pb, Bi and Po, the cohesive energy is too high.", "The states at the Fermi level are averaged over about 0.1 eV.", "A label such as Ba1 counts that element's sites, in the structure's order.", "The formation energy is relative to bcc Ba, fcc Au and rhombohedral Bi.", "Our list of phases has no other structure of this formula, so none was compared."], "structure": {"cell": {"a": 13.397, "b": 4.87, "c": 13.861, "beta": 107.91}, "sites": [["Ba", "2e", 0.0249, 0.25, 0.3898], ["Ba", "2e", 0.1052, 0.25, 0.9402], ["Ba", "2e", 0.3775, 0.25, 0.5404], ["Ba", "2e", 0.579, 0.25, 0.9035], ["Ba", "2e", 0.6989, 0.25, 0.2414], ["Ba", "2e", 0.7698, 0.25, 0.7304], ["Au", "2e", 0.0598, 0.25, 0.1658], ["Au", "2e", 0.3449, 0.25, 0.9231], ["Au", "2e", 0.8171, 0.25, 0.4977], ["Bi", "2e", 0.4484, 0.25, 0.306]], "relaxed_in": "r²SCAN", "before_relaxation": {"source": "a calculated one from the Alexandria database", "space_group": "P2_1/m", "cell": {"a": 13.567, "b": 4.902, "c": 13.991, "beta": 108.19}, "sites": [["Ba", "2e", 0.0252, 0.25, 0.3888], ["Ba", "2e", 0.1054, 0.25, 0.9397], ["Ba", "2e", 0.3789, 0.25, 0.541], ["Ba", "2e", 0.5791, 0.25, 0.9035], ["Ba", "2e", 0.6962, 0.25, 0.2405], ["Ba", "2e", 0.7703, 0.25, 0.7288], ["Au", "2e", 0.061, 0.25, 0.1648], ["Au", "2e", 0.3449, 0.25, 0.9238], ["Au", "2e", 0.817, 0.25, 0.4958], ["Bi", "2e", 0.447, 0.25, 0.3059]]}}, "values": {"formation_energy_eV_per_atom": -0.755, "energy_above_hull_meV_per_atom": 41, "cohesive_energy_eV_per_atom": 3.23, "band_gap_eV": 0.0, "states_at_fermi_level_per_eV_per_atom": 0.59, "unenhanced_sommerfeld_coefficient_mJ_per_K2_per_mol_of_atoms": 1.38, "density_g_per_cm3": 6.27, "volume_Å3_per_atom": 43.02, "magnetic_order": "none", "formation_energy_with_spin_orbit_eV_per_atom": -0.75, "band_gap_with_spin_orbit_eV": 0.0, "states_at_fermi_level_with_spin_orbit_per_eV_per_atom": 0.55, "dimensions_of_bonding": 3, "is_polar": false, "nearest_neighbours_Å": {"Ba–Au": 3.23, "Ba–Bi": 3.58}, "neighbours": {"Ba1": "4 Au (1 at 3.28, 2 at 3.29 and 1 at 3.54 Å) and 3 Ba (2 at 4.12 and 1 at 4.22 Å)", "Ba2": "4 Au (1 at 3.29, 2 at 3.31 and 1 at 3.36 Å)", "Ba3": "2 Au at 3.49 Å, 3 Bi (2 at 3.58 and 1 at 3.66 Å) and 7 Ba at 4.25 to 4.54 Å", "Ba4": "3 Au (1 at 3.23 and 2 at 3.35 Å), 2 Bi at 3.72 Å and 1 Ba at 4.01 Å", "Ba5": "3 Au (2 at 3.26 and 1 at 3.42 Å), 1 Bi at 3.73 Å and 3 Ba (1 at 4.22 and 2 at 4.25 Å)", "Ba6": "3 Au (2 at 3.35 and 1 at 3.47 Å), 2 Bi at 3.72 Å and 5 Ba (1 at 4.01, 2 at 4.37 and 2 at 4.40 Å)", "Au1": "6 Ba at 3.28 to 3.36 Å [octahedron, angles 83 to 99°]", "Au2": "6 Ba at 3.23 to 3.35 Å [octahedron, angles 85 to 97°]", "Au3": "7 Ba at 3.29 to 3.54 Å", "Bi": "8 Ba at 3.58 to 3.73 Å"}, "lowest_mixture_of_other_formulas": [{"formula": "Ba3Au2", "space_group": "R-3", "share_of_atoms": 0.667, "formation_energy_eV_per_atom": -0.657, "structure_is_from": "the Materials Project"}, {"formula": "Ba5Bi3", "space_group": "P6_3/mcm", "share_of_atoms": 0.267, "formation_energy_eV_per_atom": -1.145, "structure_is_from": "the Materials Project"}, {"formula": "BaAu", "space_group": "Pnma", "share_of_atoms": 0.067, "formation_energy_eV_per_atom": -0.789, "structure_is_from": "the Materials Project"}], "energy_above_that_mixture_meV_per_atom": 41}, "notes_on_the_results": {"notes": ["The relaxed crystal is itself among the listed phases, one from Alexandria.", "No lower state came from starting with parallel or opposed spins."]}, "run_times": {"relaxation_and_ground_state": ["The learned potential PET-MAD, first guess at the structure, which DFT may not use (20 atoms): 10 s on 4 vCPUs (Intel Xeon).", "r²SCAN single point, 14 runs (20 atoms): from 13 s (48 k-points, light settings) to 2.7 min (48 k-points, spin-polarised, light settings) on 16 vCPUs, summing to 15 min.", "r²SCAN relaxation, 2 runs (20 atoms): 41 s (48 k-points, 5 steps) and 45 s (100 k-points, 2 steps) on 16 vCPUs (Intel Xeon).", "r²SCAN single point with band energies (20 atoms, 56 k-points, bands at 108 k-points): 1.8 min on 16 vCPUs (Intel Xeon).", "r²SCAN single point with density of states (20 atoms, 30 k-points, 240-point k-mesh for the density of states): 74 s on 16 vCPUs (Intel Xeon).", "r²SCAN+SOC single point with density of states (20 atoms, 30 k-points, 240-point k-mesh for the density of states): 4.3 min on 16 vCPUs (Intel Xeon).", "Together these used 6.4 vCPU-hours."]}}